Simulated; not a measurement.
{"series": "Core levels after a step on α-cristobalite SiO₂(101) with 4.9 single silanols per nm²: first M(NEtMe)₄ binds at O–H and loses NEtMe as HNEtMe; and in this step H₂O replaces the grafted group's NEtMe with OH, releasing HNEtMe", "what_changes": "the central atom M", "about": "These values are gathered from the members' own records, and the series may have further members that aren't given here. A pair of members is compared in the methods that have both. The methods disagree on it if two put it in opposite orders, each by more than any stated margin, and it's otherwise too close to tell if one is within that margin. Signs are counted likewise. A percentage is null where the mean size is within the margin. Agreement between methods doesn't show that they're right.", "quantities": [{"quantity": "O 1s binding energy from the clean face's vacuum level, in eV", "methods_and_checks": ["Plane-wave PAW DFT in VASP 6.6.1, as the difference of total energies with and without a core hole, corrected on a surface for the hole's periodic images. Each functional takes the same structure, which r²SCAN+rVV10 in our DFT code relaxed, mostly from a learned potential's proposal. Each element's binding energies are tied to one measured line, so the functionals' agreement on their size shows little, and it's their changes between members that test them. The runs have a frozen core, and on our test molecules r²SCAN's 2p shifts of Al, Si, P and S were on average 6 to 7% larger than all-electron PySCF's, by up to 0.6 eV, and some metals' were off by as large a share or more. A small shift whose initial- and final-state parts nearly cancel can be off by a larger one. A member with unlike atoms of an element gives the sort that its note names. Unless the quantity names an element, that atom can be of another element from one member to the next, as the one that binds comes first. Outside metals each face has its own zero, its vacuum level, so a change of binding energy between faces includes that of their potentials, and spectra wouldn't show it as it stands. Members can differ in their site and coverage, and their own records have the known errors."], "members": [{"member": "Hf", "note": "1s of O in C6H17HfN2O, bonded to H and Hf; its sort is unchecked against measurements", "r²SCAN": 537.12, "HSE06": 537.1, "PBEsol": 537.13}, {"member": "Zr", "note": "1s of O in C6H17N2OZr, bonded to H and Zr; its sort is unchecked against measurements", "r²SCAN": 536.98, "HSE06": 536.97, "PBEsol": 537.0}], "agreement": {"margin": 0.1, "all methods": {"on_each_member's_sign": {"agree": 2, "disagree": 0}, "on_each_pair's_order": {"agree": 1, "disagree": 0}}, "HSE06 against r²SCAN": {"on_each_member's_sign": {"agree": 2, "disagree": 0}, "on_each_pair's_order": {"agree": 1, "disagree": 0}, "mean_difference": -0.015, "mean_absolute_difference_as_percent_of_the_mean_size": 0.0, "mean_absolute_difference_in_changes_between_members_as_percent_of_their_mean_size": 7.1}, "PBEsol against r²SCAN": {"on_each_member's_sign": {"agree": 2, "disagree": 0}, "on_each_pair's_order": {"agree": 1, "disagree": 0}, "mean_difference": 0.015, "mean_absolute_difference_as_percent_of_the_mean_size": 0.0, "mean_absolute_difference_in_changes_between_members_as_percent_of_their_mean_size": 7.1}}}, {"quantity": "N 1s binding energy from the clean face's vacuum level, in eV", "methods_and_checks": ["Plane-wave PAW DFT in VASP 6.6.1, as the difference of total energies with and without a core hole, corrected on a surface for the hole's periodic images. Each functional takes the same structure, which r²SCAN+rVV10 in our DFT code relaxed, mostly from a learned potential's proposal. Each element's binding energies are tied to one measured line, so the functionals' agreement on their size shows little, and it's their changes between members that test them. The runs have a frozen core, and on our test molecules r²SCAN's 2p shifts of Al, Si, P and S were on average 6 to 7% larger than all-electron PySCF's, by up to 0.6 eV, and some metals' were off by as large a share or more. A small shift whose initial- and final-state parts nearly cancel can be off by a larger one. A member with unlike atoms of an element gives the sort that its note names. Unless the quantity names an element, that atom can be of another element from one member to the next, as the one that binds comes first. Outside metals each face has its own zero, its vacuum level, so a change of binding energy between faces includes that of their potentials, and spectra wouldn't show it as it stands. Members can differ in their site and coverage, and their own records have the known errors."], "members": [{"member": "Hf", "note": "1s of N in C6H17HfN2O, bonded to 2 C and Hf; its sort is unchecked against measurements", "r²SCAN": 402.72, "HSE06": 402.76, "PBEsol": 402.9}, {"member": "Zr", "note": "1s of N in C6H17N2OZr, bonded to 2 C and Zr; its sort is unchecked against measurements", "r²SCAN": 402.74, "HSE06": 402.76, "PBEsol": 402.92}], "agreement": {"margin": 0.1, "all methods": {"on_each_member's_sign": {"agree": 2, "disagree": 0}, "on_each_pair's_order": {"agree": 0, "disagree": 0, "too_close_to_tell": 1}}, "HSE06 against r²SCAN": {"on_each_member's_sign": {"agree": 2, "disagree": 0}, "on_each_pair's_order": {"agree": 0, "disagree": 0, "too_close_to_tell": 1}, "mean_difference": 0.03, "mean_absolute_difference_as_percent_of_the_mean_size": 0.0, "mean_absolute_difference_in_changes_between_members_as_percent_of_their_mean_size": null}, "PBEsol against r²SCAN": {"on_each_member's_sign": {"agree": 2, "disagree": 0}, "on_each_pair's_order": {"agree": 0, "disagree": 0, "too_close_to_tell": 1}, "mean_difference": 0.18, "mean_absolute_difference_as_percent_of_the_mean_size": 0.0, "mean_absolute_difference_in_changes_between_members_as_percent_of_their_mean_size": null}}}, {"quantity": "C 1s binding energy from the clean face's vacuum level, in eV", "methods_and_checks": ["Plane-wave PAW DFT in VASP 6.6.1, as the difference of total energies with and without a core hole, corrected on a surface for the hole's periodic images. Each functional takes the same structure, which r²SCAN+rVV10 in our DFT code relaxed, mostly from a learned potential's proposal. Each element's binding energies are tied to one measured line, so the functionals' agreement on their size shows little, and it's their changes between members that test them. The runs have a frozen core, and on our test molecules r²SCAN's 2p shifts of Al, Si, P and S were on average 6 to 7% larger than all-electron PySCF's, by up to 0.6 eV, and some metals' were off by as large a share or more. A small shift whose initial- and final-state parts nearly cancel can be off by a larger one. A member with unlike atoms of an element gives the sort that its note names. Unless the quantity names an element, that atom can be of another element from one member to the next, as the one that binds comes first. Outside metals each face has its own zero, its vacuum level, so a change of binding energy between faces includes that of their potentials, and spectra wouldn't show it as it stands. Members can differ in their site and coverage, and their own records have the known errors."], "members": [{"member": "Hf", "note": "1s of C in C6H17HfN2O, bonded to 2 H, N and C; its sort is unchecked against measurements", "r²SCAN": 290.58, "HSE06": 290.62, "PBEsol": 290.58}, {"member": "Zr", "note": "1s of C in C6H17N2OZr, bonded to 2 H, N and C; its sort is unchecked against measurements", "r²SCAN": 290.64, "HSE06": 290.67, "PBEsol": 290.64}], "agreement": {"margin": 0.1, "all methods": {"on_each_member's_sign": {"agree": 2, "disagree": 0}, "on_each_pair's_order": {"agree": 0, "disagree": 0, "too_close_to_tell": 1}}, "HSE06 against r²SCAN": {"on_each_member's_sign": {"agree": 2, "disagree": 0}, "on_each_pair's_order": {"agree": 0, "disagree": 0, "too_close_to_tell": 1}, "mean_difference": 0.035, "mean_absolute_difference_as_percent_of_the_mean_size": 0.0, "mean_absolute_difference_in_changes_between_members_as_percent_of_their_mean_size": null}, "PBEsol against r²SCAN": {"on_each_member's_sign": {"agree": 2, "disagree": 0}, "on_each_pair's_order": {"agree": 0, "disagree": 0, "too_close_to_tell": 1}, "mean_difference": 0.0, "mean_absolute_difference_as_percent_of_the_mean_size": 0.0, "mean_absolute_difference_in_changes_between_members_as_percent_of_their_mean_size": null}}}, {"quantity": "shift from the substrate's own line, of a surface atom that the species has changed, in eV", "methods_and_checks": ["Plane-wave PAW DFT in VASP 6.6.1, as the difference of total energies with and without a core hole, corrected on a surface for the hole's periodic images. Each functional takes the same structure, which r²SCAN+rVV10 in our DFT code relaxed, mostly from a learned potential's proposal. Each element's binding energies are tied to one measured line, so the functionals' agreement on their size shows little, and it's their changes between members that test them. The runs have a frozen core, and on our test molecules r²SCAN's 2p shifts of Al, Si, P and S were on average 6 to 7% larger than all-electron PySCF's, by up to 0.6 eV, and some metals' were off by as large a share or more. A small shift whose initial- and final-state parts nearly cancel can be off by a larger one. A member with unlike atoms of an element gives the sort that its note names. Unless the quantity names an element, that atom can be of another element from one member to the next, as the one that binds comes first. Outside metals each face has its own zero, its vacuum level, so a change of binding energy between faces includes that of their potentials, and spectra wouldn't show it as it stands. Members can differ in their site and coverage, and their own records have the known errors."], "members": [{"member": "Hf", "note": "1s of surface O bonded to Si, and to Hf of the species; its sort is unchecked against measurements", "r²SCAN": -1.57, "HSE06": -1.57, "PBEsol": -1.51}, {"member": "Zr", "note": "1s of surface O bonded to Si, and to Zr of the species; its sort is unchecked against measurements", "r²SCAN": -1.73, "HSE06": -1.72, "PBEsol": -1.66}], "agreement": {"margin": 0.1, "all methods": {"on_each_member's_sign": {"agree": 2, "disagree": 0}, "on_each_pair's_order": {"agree": 1, "disagree": 0}}, "HSE06 against r²SCAN": {"on_each_member's_sign": {"agree": 2, "disagree": 0}, "on_each_pair's_order": {"agree": 1, "disagree": 0}, "mean_difference": 0.005, "mean_absolute_difference_as_percent_of_the_mean_size": 0.3, "mean_absolute_difference_in_changes_between_members_as_percent_of_their_mean_size": 6.3}, "PBEsol against r²SCAN": {"on_each_member's_sign": {"agree": 2, "disagree": 0}, "on_each_pair's_order": {"agree": 1, "disagree": 0}, "mean_difference": 0.065, "mean_absolute_difference_as_percent_of_the_mean_size": 3.9, "mean_absolute_difference_in_changes_between_members_as_percent_of_their_mean_size": 6.3}}}]}